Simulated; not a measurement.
{"material": "CoGa on AlN(0001)", "family": "contacts to nitride semiconductors", "design": {"semiconductor": "AlN", "face": "(0001)", "contact": "CoGa"}, "name": "CoGa on AlN(0001)", "semiconductor": "AlN", "semiconductor_face": "(0001)", "contact": "CoGa", "contact_structure": "CsCl type", "contact_space_group": "Pm-3m", "spin": "parallel moments", "terminating_element": null, "segregated_element": null, "method": "Periodic cells of alternating semiconductor and contact, each with two interfaces and its own orientation of the contact, which takes the strain. The learned potential PET-MAD chose each cell's endings and arrangement. Our DFT code then relaxed all but the semiconductor's middle in r²SCAN (PAW, 480 eV). A barrier joins r²SCAN's Fermi level to the bulk's HSE06 band edges through the electrostatic potential in that middle, with spin–orbit coupling in the valence edge. It is the named face's, and the interface energy is the mean of that face's and the opposite one's. The interface energy is against the bulk semiconductor and the strained contact, whose strain energy is the learned potential's, at the chemical potentials given, which are in the middle of any range that is left free, and against the pure element for any added atoms. That with no reservoir has each cell at the potentials that favour it least, of those that the two crystals allow. A relaxation has settled once its forces are under 0.12 eV/Å and the next step promises under 0.03 eV, or once they are under 0.35 eV/Å and two steps have gained under 0.03 eV.", "check_against_measurements": {"summary": "This method failed its comparison with measurements on such contacts. Against published electron barriers of 13 contacts on GaN and AlN, it was 1.16 eV off (root mean square), though studies of n-type and p-type layers differ by more than that among themselves. Within one study, the difference between two contacts was 1.00 eV off, which is worse than the 0.42 eV of predicting none. AlGaN₂, BN, most compounds and interface energies are unchecked. That comparison came before the search was made to favour stoichiometric faces, and a rerun of most of its cases was still worse than predicting none. The calculated gaps of GaN and AlN are 3.15 and 5.61 eV, against a measured 3.43 (Liu et al., MRS Proceedings) and 6.02 (Physical Review B 82, 075208, 2010). So these values are this method's, and aren't known to be a real contact's.", "properties": {}}, "notes": ["on this polar face the barrier is rough, as the potential's slope in the semiconductor's middle is followed in a straight line to the face", "every interface is clean and at 0 K; the search lets the outer 3 to 4 Å of each crystal mix, which for a reactive metal can take up most or all of the contact, as that may be only 11 Å thick", "the search is short and can miss the lowest arrangement, and the barriers have no image lowering or band bending", "the k-mesh is shifted to leave out the zone's centre, so states at a band's very edge aren't sampled; a negative barrier means that the Fermi level lies in the band, and its size is rough", "VASP supplied the band edges' small steps from the k-mesh to the true extrema, and the spin–orbit shift", "in choosing the cells, any more or less N than a stoichiometric face has was priced at whichever end of the semiconductor's range of chemical potentials favours it least", "the learned potential has no spin; in r²SCAN the moments were set parallel and no other order was tried, though the real crystal may be antiferromagnetic or nonmagnetic", "the search could add or remove outer atoms, so the element that meets the contact needn't be the one that usually ends this face"], "electron_barrier_eV": 2.59, "hole_barrier_eV": 3.01, "hse06_band_gap_eV": 5.61, "interface_energy_J_per_m2": 1.61, "interface_energy_with_no_reservoir_J_per_m2": 1.71, "values_are": "means over the cells", "cells_without_a_result": 1, "barrier_standard_error_eV": 0.28, "barrier_standard_error_is": "from these cells' scatter", "chemical_potentials_against_the_elements_eV": {"Al": -1.63, "N": -1.63, "Co": -0.18, "Ga": -0.18}, "cells": [{"contact_face": "(100)", "contact_strains_percent": [-4.7, -5.7], "area_angstrom2": 58.5, "formula": "Al63Co34Ga39N63", "electron_barrier_eV": 2.32, "hole_barrier_eV": 3.29, "interface_energy_J_per_m2": 1.42, "rough_electron_barrier_at_the_opposite_face_eV": 2.35, "k_mesh": [6, 4, 1], "largest_force_eV_per_angstrom": 0.064, "relaxation_settled": true, "thickest_mixed_layer_angstrom": 0.0, "contact_atoms": 73, "contact_atoms_over_3.6_angstrom_from_the_semiconductors": 56, "structure_from_the_learned_potential": {"lattice_angstrom": [[0.0, 5.38, 0.0], [-10.871, -2.69, 0.0], [1.748, 1.413, 37.477]], "species": ["Ga", "Ga", "Ga", "Ga", "Ga", "Ga", "Ga", "Ga", "Co", "Co", "Co", "Co", "Co", "Co", "Co", "Co", "Ga", "Ga", "Ga", "Ga", "Ga", "Ga", "Ga", "N", "N", "N", "N", "N", "N", "N", "Al", "Al", "Al", "Al", "Al", "Al", "Al", "N", "N", "N", "N", "N", "N", "N", "Al", "Al", "Al", "Al", "Al", "Al", "Al", "N", "N", "N", "N", "N", "N", "N", "Al", "Al", "Al", "Al", "Al", "Al", "Al", "N", "N", "N", "N", "N", "N", "N", "Al", "Al", "Al", "Al", "Al", "Al", "Al", "N", "N", "N", "N", "N", "N", "N", "Al", "Al", "Al", "Al", "Al", "Al", "Al", "N", "N", "N", "N", "N", "N", "N", "Al", "Al", "Al", "Al", "Al", "Al", "Al", "N", "N", "N", "N", "N", "N", "N", "Al", "Al", "Al", "Al", "Al", "Al", "Al", "N", "N", "N", "N", "N", "N", "N", "Al", "Al", "Al", "Al", "Al", "Al", "Al", "N", "N", "N", "N", "N", "N", "N", "Al", "Al", "Al", "Al", "Al", "Al", "Al", "Co", "Co", "Ga", "Ga", "Ga", "Ga", "Ga", "Ga", "Ga", "Ga", "Co", "Co", "Co", "Co", "Co", "Co", "Co", "Co", "Ga", "Ga", "Ga", "Ga", "Ga", "Ga", "Ga", "Ga", "Co", "Co", "Co", "Co", "Co", "Co", "Co", "Co", "Ga", "Ga", "Ga", "Ga", "Ga", "Ga", "Ga", "Ga", "Co", "Co", "Co", "Co", "Co", "Co", "Co", "Co"], "cartesian_positions_angstrom": [[-1.37, 2.709, -15.363], [-9.5, 0.019, -15.361], [-4.102, 2.711, -15.328], [-6.775, 0.021, -15.327], [-6.785, 2.71, -15.292], [-4.092, 0.02, -15.294], [-9.497, 2.708, -15.25], [-1.374, 0.019, -15.251], [-0.0, 1.421, -13.828], [-0.002, 3.988, -13.83], [-2.746, 1.419, -13.829], [-8.127, -1.271, -13.824], [-2.745, 4.0, -13.826], [-8.13, 1.31, -13.822], [-5.438, -1.324, -13.748], [-5.437, 1.365, -13.748], [-9.454, 0.011, -12.282], [-1.423, 2.701, -12.282], [-6.622, 0.027, -12.234], [-4.253, 2.716, -12.235], [-3.624, 0.028, -12.221], [-7.247, 2.718, -12.22], [-10.869, -2.676, -12.091], [-1.539, 2.686, -10.286], [-9.333, -0.002, -10.286], [-3.168, -0.001, -10.277], [-7.702, 2.688, -10.275], [-6.26, -0.003, -10.269], [-4.612, 2.687, -10.269], [-10.871, -2.688, -10.212], [-1.594, 4.475, -9.68], [-9.277, 1.786, -9.679], [-4.699, -0.908, -9.66], [-6.172, 1.781, -9.659], [-3.087, 1.784, -9.659], [-7.785, -0.906, -9.658], [-10.871, -0.877, -9.642], [-1.564, 4.482, -7.796], [-9.306, 1.792, -7.795], [-4.672, -0.901, -7.779], [-6.199, 1.788, -7.778], [-3.096, 1.789, -7.778], [-7.774, -0.9, -7.778], [-10.871, -0.892, -7.771], [-0.0, 5.376, -7.181], [-3.114, -0.003, -7.168], [-7.758, 2.687, -7.168], [-4.653, 2.686, -7.164], [-6.218, -0.003, -7.164], [-1.554, 2.692, -7.162], [-9.318, 0.002, -7.161], [-9.318, 0.0, -5.277], [-6.214, -0.002, -5.278], [-7.764, 2.688, -5.281], [-3.107, -0.002, -5.281], [-4.657, 2.688, -5.278], [-0.0, -0.003, -5.288], [-1.553, 2.691, -5.277], [-0.0, 1.791, -4.676], [-7.766, -0.898, -4.673], [-9.318, 1.793, -4.675], [-4.66, -0.898, -4.674], [-6.211, 1.792, -4.674], [-1.553, 4.483, -4.674], [-3.106, 1.791, -4.673], [0.0, 1.793, -2.781], [-7.765, -0.897, -2.781], [-9.318, 1.793, -2.781], [-4.659, -0.897, -2.781], [-6.212, 1.793, -2.781], [-1.553, 4.483, -2.781], [-3.106, 1.793, -2.781], [-9.318, 0.0, -2.193], [-6.212, 0.0, -2.193], [-7.765, 2.69, -2.193], [-3.106, 0.0, -2.193], [-4.659, 2.69, -2.193], [0.0, 0.0, -2.193], [-1.553, 2.69, -2.193], [-9.318, 0.0, -0.294], [-6.212, 0.0, -0.294], [-7.765, 2.69, -0.294], [-3.106, 0.0, -0.294], [-4.659, 2.69, -0.294], [0.0, 0.0, -0.294], [-1.553, 2.69, -0.294], [0.0, 1.793, 0.294], [-7.765, -0.897, 0.294], [-9.318, 1.793, 0.294], [-4.659, -0.897, 0.294], [-6.212, 1.793, 0.294], [-1.553, 4.483, 0.294], [-3.106, 1.793, 0.294], [0.0, 1.793, 2.193], [-7.765, -0.897, 2.193], [-9.318, 1.793, 2.193], [-4.659, -0.897, 2.193], [-6.212, 1.793, 2.193], [-1.553, 4.483, 2.193], [-3.106, 1.793, 2.193], [-9.318, 0.0, 2.781], [-6.212, 0.0, 2.781], [-7.765, 2.69, 2.781], [-3.106, 0.0, 2.781], [-4.659, 2.69, 2.781], [0.0, 0.0, 2.781], [-1.553, 2.69, 2.781], [-9.319, -0.0, 4.696], [-6.211, -0.0, 4.696], [-7.765, 2.69, 4.702], [-3.107, 0.001, 4.69], [-4.657, 2.691, 4.689], [-0.002, 0.0, 4.689], [-1.552, 2.69, 4.69], [-0.005, 1.792, 5.259], [-7.765, -0.893, 5.257], [-9.326, 1.795, 5.257], [-4.655, -0.898, 5.259], [-6.203, 1.795, 5.257], [-1.556, 4.483, 5.26], [-3.104, 1.793, 5.26], [-3.101, 1.795, 7.174], [-1.557, 4.484, 7.175], [-10.871, -0.898, 7.179], [-4.658, -0.898, 7.179], [-6.197, 1.795, 7.182], [-9.331, 1.795, 7.182], [-7.764, -0.891, 7.191], [-7.764, 2.678, 7.7], [-9.329, 0.003, 7.717], [-6.199, 0.004, 7.718], [-1.554, 2.694, 7.743], [-3.105, 0.005, 7.743], [-4.638, 2.694, 7.748], [-0.021, 0.004, 7.748], [-7.764, 2.664, 9.618], [-1.541, 2.693, 9.652], [-3.119, 0.002, 9.651], [-6.202, -0.005, 9.662], [-9.328, -0.004, 9.661], [-4.629, 2.694, 9.686], [-0.03, 0.005, 9.687], [-7.764, -0.953, 10.106], [-9.334, 1.822, 10.201], [-6.196, 1.822, 10.203], [-0.028, 1.791, 10.258], [-4.632, -0.899, 10.26], [-1.595, 4.466, 10.282], [-3.067, 1.775, 10.283], [-6.371, 0.056, 11.748], [-9.162, 0.055, 11.748], [-2.367, 1.449, 12.872], [-2.296, 4.138, 12.873], [-4.992, 1.451, 12.995], [-10.542, 1.452, 12.994], [-10.581, -1.282, 12.997], [-4.952, 4.098, 12.998], [-7.767, 1.486, 13.013], [-7.766, -1.347, 13.026], [-9.155, 0.078, 14.494], [-6.381, 0.079, 14.496], [-0.986, 0.099, 14.524], [-3.676, 2.788, 14.526], [-1.034, 2.779, 14.555], [-3.627, 0.09, 14.556], [-9.136, 2.775, 14.563], [-6.401, 2.774, 14.565], [-10.5, 1.429, 16.051], [-5.033, 1.429, 16.048], [-7.769, 1.421, 16.038], [-10.497, -1.253, 16.058], [-5.036, 4.127, 16.054], [-7.77, -1.251, 16.047], [-2.328, 4.126, 16.085], [-2.329, 1.435, 16.086], [-3.695, 2.778, 17.597], [-6.41, 2.774, 17.577], [-9.126, 2.773, 17.585], [-0.963, 0.087, 17.606], [-3.693, 0.089, 17.598], [-6.41, 0.09, 17.555], [-9.126, 0.09, 17.563], [-0.965, 2.78, 17.607], [-2.334, 1.434, 19.111], [-5.06, 1.432, 19.106], [-7.768, 1.43, 19.11], [-10.472, 1.432, 19.124], [-2.329, 4.124, 19.115], [-5.055, 4.124, 19.102], [-7.765, -1.255, 19.099], [-10.475, -1.255, 19.114], [-3.693, 2.778, 20.623], [-6.402, 2.788, 20.624], [-9.119, 2.795, 20.641], [-0.977, 0.099, 20.628], [-3.694, 0.089, 20.621], [-6.403, 0.076, 20.627], [-9.118, 0.068, 20.644], [-0.977, 2.767, 20.628]]}, "structure_relaxed_in_r2scan": {"lattice_angstrom": [[0.0, 5.38, 0.0], [-10.871, -2.69, 0.0], [1.746, 1.409, 37.579]], "species": ["Ga", "Ga", "Ga", "Ga", "Ga", "Ga", "Ga", "Ga", "Co", "Co", "Co", "Co", "Co", "Co", "Co", "Co", "Ga", "Ga", "Ga", "Ga", "Ga", "Ga", "Ga", "N", "N", "N", "N", "N", "N", "N", "Al", "Al", "Al", "Al", "Al", "Al", "Al", "N", "N", "N", "N", "N", "N", "N", "Al", "Al", "Al", "Al", "Al", "Al", "Al", "N", "N", "N", "N", "N", "N", "N", "Al", "Al", "Al", "Al", "Al", "Al", "Al", "N", "N", "N", "N", "N", "N", "N", "Al", "Al", "Al", "Al", "Al", "Al", "Al", "N", "N", "N", "N", "N", "N", "N", "Al", "Al", "Al", "Al", "Al", "Al", "Al", "N", "N", "N", "N", "N", "N", "N", "Al", "Al", "Al", "Al", "Al", "Al", "Al", "N", "N", "N", "N", "N", "N", "N", "Al", "Al", "Al", "Al", "Al", "Al", "Al", "N", "N", "N", "N", "N", "N", "N", "Al", "Al", "Al", "Al", "Al", "Al", "Al", "N", "N", "N", "N", "N", "N", "N", "Al", "Al", "Al", "Al", "Al", "Al", "Al", "Co", "Co", "Ga", "Ga", "Ga", "Ga", "Ga", "Ga", "Ga", "Ga", "Co", "Co", "Co", "Co", "Co", "Co", "Co", "Co", "Ga", "Ga", "Ga", "Ga", "Ga", "Ga", "Ga", "Ga", "Co", "Co", "Co", "Co", "Co", "Co", "Co", "Co", "Ga", "Ga", "Ga", "Ga", "Ga", "Ga", "Ga", "Ga", "Co", "Co", "Co", "Co", "Co", "Co", "Co", "Co"], "cartesian_positions_angstrom": [[-1.372, 2.716, -15.345], [-9.499, 0.027, -15.343], [-4.107, 2.723, -15.313], [-6.769, 0.024, -15.307], [-6.784, 2.722, -15.274], [-4.091, 0.025, -15.28], [-9.499, 2.716, -15.234], [-1.37, 0.027, -15.234], [-0.003, 1.433, -13.814], [-0.002, 3.994, -13.814], [-2.744, 1.428, -13.804], [-8.133, -1.265, -13.799], [-2.734, 4.009, -13.803], [-8.136, 1.319, -13.8], [-5.431, -1.313, -13.71], [-5.438, 1.376, -13.722], [-9.457, 0.016, -12.269], [-1.412, 2.706, -12.27], [-6.62, 0.032, -12.217], [-4.257, 2.719, -12.215], [-3.633, 0.029, -12.215], [-7.251, 2.72, -12.21], [-10.857, -2.668, -12.081], [-1.538, 2.686, -10.258], [-9.333, -0.003, -10.256], [-3.168, -0.0, -10.251], [-7.703, 2.69, -10.247], [-6.261, -0.001, -10.233], [-4.611, 2.688, -10.232], [-10.869, -2.687, -10.178], [-1.595, 4.475, -9.685], [-9.276, 1.785, -9.681], [-4.699, -0.907, -9.656], [-6.172, 1.782, -9.655], [-3.084, 1.784, -9.659], [-7.787, -0.904, -9.657], [-10.871, -0.875, -9.642], [-1.565, 4.483, -7.776], [-9.306, 1.793, -7.773], [-4.672, -0.9, -7.755], [-6.199, 1.79, -7.754], [-3.096, 1.79, -7.756], [-7.775, -0.9, -7.754], [-10.871, -0.89, -7.749], [-0.0, 5.377, -7.188], [-3.113, -0.002, -7.173], [-7.758, 2.687, -7.172], [-4.651, 2.687, -7.168], [-6.219, -0.003, -7.167], [-1.553, 2.694, -7.167], [-9.318, 0.004, -7.166], [-9.318, 0.002, -5.268], [-6.214, -0.001, -5.268], [-7.764, 2.689, -5.27], [-3.107, -0.001, -5.271], [-4.656, 2.689, -5.268], [-0.0, -0.002, -5.28], [-1.553, 2.692, -5.268], [-0.0, 1.792, -4.684], [-7.766, -0.897, -4.68], [-9.318, 1.794, -4.682], [-4.66, -0.897, -4.681], [-6.211, 1.792, -4.681], [-1.553, 4.484, -4.682], [-3.105, 1.792, -4.681], [0.0, 1.793, -2.781], [-7.765, -0.897, -2.781], [-9.318, 1.793, -2.781], [-4.659, -0.897, -2.781], [-6.212, 1.793, -2.781], [-1.553, 4.483, -2.781], [-3.106, 1.793, -2.781], [-9.318, 0.0, -2.193], [-6.212, 0.0, -2.193], [-7.765, 2.69, -2.193], [-3.106, 0.0, -2.193], [-4.659, 2.69, -2.193], [0.0, 0.0, -2.193], [-1.553, 2.69, -2.193], [-9.318, 0.0, -0.294], [-6.212, 0.0, -0.294], [-7.765, 2.69, -0.294], [-3.106, 0.0, -0.294], [-4.659, 2.69, -0.294], [0.0, 0.0, -0.294], [-1.553, 2.69, -0.294], [0.0, 1.793, 0.294], [-7.765, -0.897, 0.294], [-9.318, 1.793, 0.294], [-4.659, -0.897, 0.294], [-6.212, 1.793, 0.294], [-1.553, 4.483, 0.294], [-3.106, 1.793, 0.294], [0.0, 1.793, 2.193], [-7.765, -0.897, 2.193], [-9.318, 1.793, 2.193], [-4.659, -0.897, 2.193], [-6.212, 1.793, 2.193], [-1.553, 4.483, 2.193], [-3.106, 1.793, 2.193], [-9.318, 0.0, 2.781], [-6.212, 0.0, 2.781], [-7.765, 2.69, 2.781], [-3.106, 0.0, 2.781], [-4.659, 2.69, 2.781], [0.0, 0.0, 2.781], [-1.553, 2.69, 2.781], [-9.32, -0.001, 4.682], [-6.21, -0.001, 4.682], [-7.765, 2.688, 4.686], [-3.106, -0.0, 4.679], [-4.656, 2.689, 4.677], [-0.004, -0.001, 4.677], [-1.553, 2.689, 4.679], [-0.005, 1.79, 5.268], [-7.765, -0.894, 5.263], [-9.326, 1.794, 5.265], [-4.654, -0.9, 5.269], [-6.204, 1.794, 5.266], [-1.556, 4.481, 5.272], [-3.104, 1.792, 5.272], [-3.102, 1.79, 7.169], [-1.558, 4.48, 7.169], [-10.874, -0.903, 7.166], [-4.656, -0.903, 7.168], [-6.198, 1.794, 7.169], [-9.332, 1.795, 7.168], [-7.765, -0.894, 7.167], [-7.765, 2.678, 7.721], [-9.33, -0.001, 7.738], [-6.201, -0.0, 7.741], [-1.553, 2.689, 7.77], [-3.106, -0.001, 7.77], [-4.639, 2.689, 7.776], [-0.021, -0.001, 7.776], [-7.765, 2.665, 9.614], [-1.545, 2.682, 9.66], [-3.115, -0.008, 9.661], [-6.203, -0.008, 9.634], [-9.329, -0.008, 9.628], [-4.622, 2.687, 9.691], [-0.038, -0.003, 9.69], [-7.767, -0.948, 10.138], [-9.335, 1.816, 10.237], [-6.196, 1.818, 10.239], [-0.02, 1.788, 10.29], [-4.64, -0.902, 10.289], [-1.597, 4.45, 10.334], [-3.062, 1.76, 10.334], [-6.359, 0.057, 11.747], [-9.174, 0.058, 11.748], [-2.375, 1.46, 12.902], [-2.287, 4.152, 12.904], [-4.992, 1.451, 13.015], [-10.539, 1.448, 13.017], [-10.582, -1.265, 13.022], [-4.949, 4.116, 13.025], [-7.767, 1.474, 13.019], [-7.767, -1.325, 13.04], [-9.147, 0.082, 14.554], [-6.385, 0.085, 14.547], [-0.971, 0.104, 14.56], [-3.687, 2.796, 14.557], [-1.036, 2.784, 14.598], [-3.625, 0.098, 14.588], [-9.119, 2.779, 14.59], [-6.413, 2.781, 14.589], [-10.487, 1.431, 16.094], [-5.042, 1.43, 16.09], [-7.765, 1.42, 16.094], [-10.486, -1.246, 16.1], [-5.043, 4.137, 16.097], [-7.764, -1.242, 16.102], [-2.331, 4.133, 16.124], [-2.335, 1.44, 16.125], [-3.698, 2.784, 17.65], [-6.4, 2.78, 17.642], [-9.124, 2.779, 17.645], [-0.959, 0.092, 17.66], [-3.692, 0.095, 17.641], [-6.407, 0.094, 17.649], [-9.132, 0.092, 17.655], [-0.97, 2.783, 17.669], [-2.345, 1.432, 19.188], [-5.05, 1.43, 19.191], [-7.765, 1.434, 19.198], [-10.473, 1.437, 19.204], [-2.34, 4.134, 19.19], [-5.045, 4.134, 19.189], [-7.761, -1.252, 19.192], [-10.476, -1.254, 19.198], [-3.694, 2.783, 20.731], [-6.393, 2.79, 20.733], [-9.12, 2.796, 20.748], [-0.973, 0.102, 20.731], [-3.69, 0.094, 20.734], [-6.403, 0.082, 20.742], [-9.128, 0.074, 20.753], [-0.985, 2.772, 20.724]]}}, {"contact_face": "(110)", "contact_strains_percent": [2.7, -5.7], "area_angstrom2": 66.8, "formula": "Al72Co38Ga42N72", "electron_barrier_eV": 2.87, "hole_barrier_eV": 2.73, "interface_energy_J_per_m2": 1.79, "rough_electron_barrier_at_the_opposite_face_eV": 2.51, "k_mesh": [6, 2, 1], "largest_force_eV_per_angstrom": 0.026, "relaxation_settled": true, "thickest_mixed_layer_angstrom": 0.0, "contact_atoms": 80, "contact_atoms_over_3.6_angstrom_from_the_semiconductors": 60, "structure_from_the_learned_potential": {"lattice_angstrom": [[0.0, 5.38, 0.0], [-12.424, 0.0, 0.0], [6.119, -2.376, 37.09]], "species": ["Ga", "Ga", "Ga", "Ga", "Ga", "Ga", "Co", "Co", "Co", "Co", "Co", "Co", "Co", "Co", "Ga", "Ga", "Ga", "Ga", "Ga", "Ga", "N", "N", "N", "N", "N", "N", "N", "N", "Al", "Al", "Al", "Al", "Al", "Al", "Al", "Al", "N", "N", "N", "N", "N", "N", "N", "N", "Al", "Al", "Al", "Al", "Al", "Al", "Al", "Al", "N", "N", "N", "N", "N", "N", "N", "N", "Al", "Al", "Al", "Al", "Al", "Al", "Al", "Al", "N", "N", "N", "N", "N", "N", "N", "N", "Al", "Al", "Al", "Al", "Al", "Al", "Al", "Al", "N", "N", "N", "N", "N", "N", "N", "N", "Al", "Al", "Al", "Al", "Al", "Al", "Al", "Al", "N", "N", "N", "N", "N", "N", "N", "N", "Al", "Al", "Al", "Al", "Al", "Al", "Al", "Al", "N", "N", "N", "N", "N", "N", "N", "N", "Al", "Al", "Al", "Al", "Al", "Al", "Al", "Al", "N", "N", "N", "N", "N", "N", "N", "N", "Al", "Al", "Al", "Al", "Al", "Al", "Al", "Al", "N", "N", "N", "N", "N", "N", "N", "N", "Al", "Al", "Al", "Al", "Al", "Al", "Al", "Al", "Ga", "Ga", "Ga", "Ga", "Ga", "Ga", "Co", "Co", "Co", "Co", "Co", "Co", "Co", "Co", "Co", "Co", "Co", "Co", "Ga", "Ga", "Ga", "Ga", "Ga", "Ga", "Co", "Co", "Co", "Co", "Co", "Co", "Ga", "Ga", "Ga", "Ga", "Ga", "Ga", "Co", "Co", "Co", "Co", "Co", "Co", "Ga", "Ga", "Ga", "Ga", "Ga", "Ga", "Co", "Co", "Co", "Co", "Co", "Co", "Ga", "Ga", "Ga", "Ga", "Ga", "Ga"], "cartesian_positions_angstrom": [[-9.321, 0.06, -14.343], [-9.32, 2.764, -14.216], [-1.069, 0.07, -14.087], [-5.147, 0.07, -14.089], [-5.169, 2.761, -14.021], [-1.048, 2.762, -14.018], [-11.477, 4.096, -14.094], [-7.162, 4.096, -14.094], [-7.157, 1.42, -14.092], [-11.483, 1.421, -14.09], [-3.107, 1.444, -13.95], [-3.107, 4.078, -13.927], [-9.313, 1.231, -12.363], [-9.313, 4.313, -12.32], [-11.618, 0.078, -12.135], [-7.018, 0.079, -12.133], [-3.105, 0.111, -12.106], [-11.091, 2.765, -12.104], [-7.538, 2.765, -12.104], [-3.117, 2.793, -11.911], [-9.318, 5.367, -10.369], [-4.542, 2.687, -10.319], [-1.672, 2.688, -10.318], [-12.401, 0.008, -10.322], [-6.235, 0.008, -10.319], [-3.107, 0.01, -10.212], [-7.676, 2.698, -10.153], [-10.96, 2.699, -10.153], [-4.682, 4.455, -9.705], [-1.531, 4.454, -9.706], [-9.319, 1.797, -9.714], [-0.103, 1.795, -9.691], [-6.111, 1.794, -9.688], [-7.771, 4.5, -9.636], [-10.865, 4.501, -9.636], [-3.106, 1.779, -9.532], [-4.667, 4.477, -7.806], [-9.318, 1.787, -7.816], [-1.545, 4.477, -7.806], [-0.035, 1.787, -7.795], [-6.178, 1.787, -7.794], [-7.769, 4.498, -7.768], [-10.867, 4.498, -7.768], [-3.107, 1.781, -7.698], [-7.756, 2.683, -7.201], [-10.881, 2.683, -7.201], [-6.204, 0.003, -7.166], [-0.008, 0.004, -7.167], [-3.106, 5.354, -7.159], [-9.318, 0.011, -7.156], [-1.55, 2.695, -7.146], [-4.663, 2.696, -7.145], [-9.318, 0.003, -5.274], [-10.871, 2.687, -5.299], [-6.211, 5.379, -5.28], [-7.765, 2.686, -5.299], [-3.106, 5.368, -5.274], [-4.663, 2.692, -5.266], [-0.002, -0.0, -5.28], [-1.549, 2.692, -5.267], [-10.871, 4.48, -4.68], [0.004, 1.793, -4.674], [-7.765, 4.48, -4.68], [-9.318, 1.796, -4.679], [-4.661, 4.482, -4.666], [-6.216, 1.793, -4.674], [-1.551, 4.482, -4.666], [-3.106, 1.79, -4.676], [-10.871, 4.483, -2.781], [0.0, 1.793, -2.781], [-7.765, 4.483, -2.781], [-9.318, 1.793, -2.781], [-4.659, 4.483, -2.781], [-6.212, 1.793, -2.781], [-1.553, 4.483, -2.781], [-3.106, 1.793, -2.781], [-9.318, 0.0, -2.193], [-10.871, 2.69, -2.193], [-6.212, 5.38, -2.193], [-7.765, 2.69, -2.193], [-3.106, 5.38, -2.193], [-4.659, 2.69, -2.193], [0.0, 0.0, -2.193], [-1.553, 2.69, -2.193], [-9.318, 0.0, -0.294], [-10.871, 2.69, -0.294], [-6.212, 5.38, -0.294], [-7.765, 2.69, -0.294], [-3.106, 5.38, -0.294], [-4.659, 2.69, -0.294], [0.0, 0.0, -0.294], [-1.553, 2.69, -0.294], [-10.871, 4.483, 0.294], [0.0, 1.793, 0.294], [-7.765, 4.483, 0.294], [-9.318, 1.793, 0.294], [-4.659, 4.483, 0.294], [-6.212, 1.793, 0.294], [-1.553, 4.483, 0.294], [-3.106, 1.793, 0.294], [-10.871, 4.483, 2.193], [0.0, 1.793, 2.193], [-7.765, 4.483, 2.193], [-9.318, 1.793, 2.193], [-4.659, 4.483, 2.193], [-6.212, 1.793, 2.193], [-1.553, 4.483, 2.193], [-3.106, 1.793, 2.193], [-9.318, 0.0, 2.781], [-10.871, 2.69, 2.781], [-6.212, 5.38, 2.781], [-7.765, 2.69, 2.781], [-3.106, 5.38, 2.781], [-4.659, 2.69, 2.781], [0.0, 0.0, 2.781], [-1.553, 2.69, 2.781], [-9.318, 0.001, 4.683], [-10.87, 2.69, 4.688], [-6.212, 5.38, 4.683], [-7.766, 2.69, 4.69], [-3.106, 5.38, 4.69], [-4.66, 2.69, 4.682], [-0.0, -0.0, 4.686], [-1.552, 2.69, 4.682], [-10.87, 4.485, 5.265], [-0.002, 1.794, 5.265], [-7.766, 4.487, 5.264], [-9.318, 1.79, 5.27], [-4.662, 4.481, 5.265], [-6.211, 1.792, 5.265], [-1.552, 4.48, 5.267], [-3.106, 1.798, 5.262], [-3.106, 1.805, 7.169], [-7.766, 4.492, 7.172], [-10.868, 4.488, 7.174], [-6.211, 1.791, 7.174], [-0.001, 1.795, 7.174], [-4.661, 4.478, 7.176], [-1.551, 4.476, 7.181], [-9.318, 1.786, 7.188], [-3.108, 0.013, 7.721], [-7.761, 2.702, 7.731], [-10.874, 2.698, 7.74], [0.002, 0.003, 7.746], [-6.212, 5.378, 7.754], [-4.662, 2.684, 7.757], [-9.318, 5.368, 7.767], [-1.552, 2.68, 7.761], [-3.104, 0.026, 9.623], [-7.774, 2.712, 9.638], [-10.858, 2.7, 9.652], [-0.018, 5.379, 9.663], [-6.192, 5.373, 9.677], [-4.684, 2.679, 9.686], [-1.538, 2.675, 9.699], [-9.324, 5.364, 9.711], [-9.306, 1.798, 10.174], [-1.586, 4.486, 10.193], [-4.611, 4.482, 10.227], [-6.268, 1.788, 10.264], [-12.375, 1.786, 10.3], [-10.913, 4.479, 10.336], [-7.739, 4.485, 10.364], [-3.12, 1.798, 10.362], [-9.455, 0.368, 12.688], [-1.178, 3.062, 12.677], [-5.321, 3.073, 12.687], [-5.317, 0.387, 12.698], [-1.179, 0.392, 12.711], [-9.457, 3.084, 12.736], [-3.254, 4.406, 12.683], [-7.374, 1.716, 12.73], [-11.551, 1.716, 12.768], [-11.508, 4.411, 12.802], [-7.408, 4.415, 12.84], [-3.242, 1.725, 12.828], [-9.46, 1.724, 14.87], [-1.157, 4.415, 14.831], [-5.332, 4.417, 14.833], [-5.304, 1.729, 14.831], [-1.177, 1.729, 14.834], [-9.449, 4.419, 14.877], [-7.388, 3.055, 14.796], [-11.519, 3.066, 14.794], [-3.242, 0.359, 14.757], [-7.387, 0.399, 14.795], [-11.521, 0.386, 14.794], [-3.242, 3.096, 14.752], [-7.382, 4.417, 16.868], [-3.236, 4.415, 16.8], [-11.51, 4.416, 16.865], [-7.38, 1.728, 16.866], [-3.235, 1.729, 16.798], [-11.514, 1.727, 16.864], [-9.445, 0.383, 16.889], [-5.31, 0.384, 16.836], [-1.158, 0.383, 16.835], [-9.446, 3.073, 16.886], [-5.31, 3.073, 16.838], [-1.158, 3.073, 16.839], [-5.3, 4.418, 18.871], [-1.144, 4.418, 18.869], [-9.433, 4.416, 18.943], [-5.299, 1.727, 18.87], [-1.145, 1.726, 18.869], [-9.433, 1.729, 18.942], [-7.366, 0.383, 18.905], [-3.222, 0.382, 18.806], [-11.5, 0.383, 18.904], [-7.365, 3.073, 18.908], [-3.222, 3.072, 18.822], [-11.501, 3.073, 18.906], [-3.21, 4.435, 20.815], [-11.478, 4.421, 20.944], [-7.364, 4.421, 20.945], [-3.21, 1.708, 20.808], [-11.48, 1.725, 20.944], [-7.362, 1.725, 20.945], [-5.294, 0.383, 20.927], [-1.126, 0.383, 20.926], [-9.422, 0.386, 21.004], [-5.293, 3.074, 20.921], [-1.126, 3.074, 20.92], [-9.421, 3.073, 21.013]]}, "structure_relaxed_in_r2scan": {"lattice_angstrom": [[0.0, 5.38, 0.0], [-12.424, 0.0, 0.0], [6.093, -2.327, 37.223]], "species": ["Ga", "Ga", "Ga", "Ga", "Ga", "Ga", "Co", "Co", "Co", "Co", "Co", "Co", "Co", "Co", "Ga", "Ga", "Ga", "Ga", "Ga", "Ga", "N", "N", "N", "N", "N", "N", "N", "N", "Al", "Al", "Al", "Al", "Al", "Al", "Al", "Al", "N", "N", "N", "N", "N", "N", "N", "N", "Al", "Al", "Al", "Al", "Al", "Al", "Al", "Al", "N", "N", "N", "N", "N", "N", "N", "N", "Al", "Al", "Al", "Al", "Al", "Al", "Al", "Al", "N", "N", "N", "N", "N", "N", "N", "N", "Al", "Al", "Al", "Al", "Al", "Al", "Al", "Al", "N", "N", "N", "N", "N", "N", "N", "N", "Al", "Al", "Al", "Al", "Al", "Al", "Al", "Al", "N", "N", "N", "N", "N", "N", "N", "N", "Al", "Al", "Al", "Al", "Al", "Al", "Al", "Al", "N", "N", "N", "N", "N", "N", "N", "N", "Al", "Al", "Al", "Al", "Al", "Al", "Al", "Al", "N", "N", "N", "N", "N", "N", "N", "N", "Al", "Al", "Al", "Al", "Al", "Al", "Al", "Al", "N", "N", "N", "N", "N", "N", "N", "N", "Al", "Al", "Al", "Al", "Al", "Al", "Al", "Al", "Ga", "Ga", "Ga", "Ga", "Ga", "Ga", "Co", "Co", "Co", "Co", "Co", "Co", "Co", "Co", "Co", "Co", "Co", "Co", "Ga", "Ga", "Ga", "Ga", "Ga", "Ga", "Co", "Co", "Co", "Co", "Co", "Co", "Ga", "Ga", "Ga", "Ga", "Ga", "Ga", "Co", "Co", "Co", "Co", "Co", "Co", "Ga", "Ga", "Ga", "Ga", "Ga", "Ga", "Co", "Co", "Co", "Co", "Co", "Co", "Ga", "Ga", "Ga", "Ga", "Ga", "Ga"], "cartesian_positions_angstrom": [[-9.318, 0.07, -14.398], [-9.318, 2.761, -14.243], [-1.065, 0.083, -14.1], [-5.148, 0.083, -14.101], [-5.189, 2.768, -14.05], [-1.025, 2.768, -14.049], [-11.437, 4.105, -14.09], [-7.2, 4.104, -14.091], [-7.186, 1.427, -14.078], [-11.452, 1.427, -14.076], [-3.107, 1.461, -13.976], [-3.107, 4.087, -13.97], [-9.318, 1.201, -12.392], [-9.318, 4.367, -12.307], [-11.664, 0.074, -12.139], [-6.972, 0.073, -12.14], [-3.106, 0.109, -12.125], [-11.059, 2.764, -12.093], [-7.577, 2.764, -12.094], [-3.108, 2.786, -11.955], [-9.318, 5.371, -10.264], [-4.55, 2.687, -10.299], [-1.662, 2.687, -10.299], [-12.403, 0.009, -10.3], [-6.233, 0.009, -10.301], [-3.106, 0.009, -10.206], [-7.68, 2.702, -10.125], [-10.956, 2.701, -10.125], [-4.678, 4.455, -9.712], [-1.534, 4.455, -9.712], [-9.318, 1.796, -9.698], [-0.099, 1.798, -9.69], [-6.113, 1.798, -9.69], [-7.772, 4.506, -9.626], [-10.864, 4.506, -9.626], [-3.106, 1.78, -9.55], [-4.666, 4.479, -7.791], [-9.318, 1.796, -7.78], [-1.546, 4.479, -7.791], [-0.034, 1.786, -7.774], [-6.178, 1.786, -7.774], [-7.762, 4.498, -7.74], [-10.873, 4.498, -7.74], [-3.106, 1.782, -7.694], [-7.754, 2.685, -7.2], [-10.882, 2.685, -7.199], [-6.202, 0.004, -7.166], [-0.01, 0.004, -7.166], [-3.106, 5.357, -7.168], [-9.318, 0.013, -7.161], [-1.551, 2.696, -7.154], [-4.661, 2.696, -7.154], [-9.318, 0.002, -5.265], [-10.874, 2.687, -5.286], [-6.207, 5.381, -5.269], [-7.762, 2.687, -5.287], [-3.106, 5.37, -5.271], [-4.661, 2.694, -5.262], [-0.005, 0.001, -5.269], [-1.551, 2.694, -5.262], [-10.872, 4.48, -4.686], [0.003, 1.794, -4.679], [-7.764, 4.48, -4.686], [-9.318, 1.797, -4.685], [-4.66, 4.483, -4.672], [-6.215, 1.794, -4.679], [-1.552, 4.483, -4.672], [-3.106, 1.791, -4.683], [-10.871, 4.483, -2.781], [0.0, 1.793, -2.781], [-7.765, 4.483, -2.781], [-9.318, 1.793, -2.781], [-4.659, 4.483, -2.781], [-6.212, 1.793, -2.781], [-1.553, 4.483, -2.781], [-3.106, 1.793, -2.781], [-9.318, 0.0, -2.193], [-10.871, 2.69, -2.193], [-6.212, 5.38, -2.193], [-7.765, 2.69, -2.193], [-3.106, 5.38, -2.193], [-4.659, 2.69, -2.193], [0.0, 0.0, -2.193], [-1.553, 2.69, -2.193], [-9.318, 0.0, -0.294], [-10.871, 2.69, -0.294], [-6.212, 5.38, -0.294], [-7.765, 2.69, -0.294], [-3.106, 5.38, -0.294], [-4.659, 2.69, -0.294], [0.0, 0.0, -0.294], [-1.553, 2.69, -0.294], [-10.871, 4.483, 0.294], [0.0, 1.793, 0.294], [-7.765, 4.483, 0.294], [-9.318, 1.793, 0.294], [-4.659, 4.483, 0.294], [-6.212, 1.793, 0.294], [-1.553, 4.483, 0.294], [-3.106, 1.793, 0.294], [-10.871, 4.483, 2.193], [0.0, 1.793, 2.193], [-7.765, 4.483, 2.193], [-9.318, 1.793, 2.193], [-4.659, 4.483, 2.193], [-6.212, 1.793, 2.193], [-1.553, 4.483, 2.193], [-3.106, 1.793, 2.193], [-9.318, 0.0, 2.781], [-10.871, 2.69, 2.781], [-6.212, 5.38, 2.781], [-7.765, 2.69, 2.781], [-3.106, 5.38, 2.781], [-4.659, 2.69, 2.781], [0.0, 0.0, 2.781], [-1.553, 2.69, 2.781], [-9.318, -0.006, 4.68], [-10.869, 2.682, 4.683], [-6.214, 5.372, 4.678], [-7.768, 2.682, 4.684], [-3.107, 5.372, 4.68], [-4.662, 2.682, 4.675], [0.001, -0.007, 4.679], [-1.552, 2.682, 4.675], [-10.87, 4.476, 5.273], [-0.001, 1.785, 5.271], [-7.767, 4.477, 5.273], [-9.319, 1.782, 5.28], [-4.663, 4.474, 5.269], [-6.213, 1.784, 5.272], [-1.551, 4.473, 5.269], [-3.107, 1.79, 5.264], [-3.108, 1.79, 7.156], [-7.767, 4.473, 7.172], [-10.87, 4.471, 7.172], [-6.214, 1.777, 7.171], [-0.002, 1.779, 7.169], [-4.665, 4.467, 7.165], [-1.551, 4.466, 7.166], [-9.32, 1.772, 7.188], [-3.109, -0.004, 7.729], [-7.762, 2.682, 7.755], [-10.878, 2.68, 7.759], [-0.001, -0.014, 7.763], [-6.213, 5.363, 7.771], [-4.661, 2.673, 7.764], [-9.319, 5.35, 7.787], [-1.555, 2.67, 7.766], [-3.105, 0.01, 9.609], [-7.771, 2.688, 9.654], [-10.866, 2.682, 9.661], [-0.017, 5.365, 9.663], [-6.196, 5.36, 9.676], [-4.674, 2.67, 9.668], [-1.548, 2.666, 9.672], [-9.322, 5.344, 9.705], [-9.313, 1.778, 10.185], [-1.592, 4.472, 10.218], [-4.611, 4.471, 10.244], [-6.241, 1.778, 10.276], [-12.404, 1.776, 10.297], [-10.907, 4.467, 10.361], [-7.74, 4.469, 10.381], [-3.115, 1.781, 10.349], [-9.425, 0.432, 12.764], [-1.156, 3.138, 12.709], [-5.286, 3.144, 12.716], [-5.285, 0.45, 12.72], [-1.156, 0.461, 12.719], [-9.423, 3.174, 12.78], [-3.224, 4.478, 12.655], [-7.334, 1.794, 12.749], [-11.522, 1.797, 12.766], [-11.49, 4.474, 12.819], [-7.363, 4.472, 12.852], [-3.22, 1.778, 12.806], [-9.438, 1.797, 14.928], [-1.13, 4.486, 14.843], [-5.312, 4.485, 14.853], [-5.29, 1.796, 14.854], [-1.151, 1.799, 14.856], [-9.43, 4.491, 14.938], [-7.364, 3.123, 14.856], [-11.503, 3.131, 14.851], [-3.221, 0.423, 14.775], [-7.362, 0.46, 14.851], [-11.505, 0.455, 14.846], [-3.221, 3.155, 14.766], [-7.364, 4.48, 16.928], [-3.224, 4.475, 16.809], [-11.504, 4.48, 16.924], [-7.357, 1.789, 16.932], [-3.223, 1.791, 16.816], [-11.514, 1.789, 16.931], [-9.436, 0.448, 16.977], [-5.291, 0.444, 16.894], [-1.156, 0.443, 16.89], [-9.436, 3.134, 16.975], [-5.292, 3.136, 16.895], [-1.155, 3.137, 16.893], [-5.309, 4.476, 18.943], [-1.14, 4.476, 18.94], [-9.437, 4.476, 19.03], [-5.314, 1.785, 18.964], [-1.135, 1.786, 18.962], [-9.436, 1.79, 19.04], [-7.37, 0.439, 19.001], [-3.224, 0.435, 18.855], [-11.504, 0.439, 19.0], [-7.369, 3.136, 19.003], [-3.224, 3.136, 18.875], [-11.504, 3.136, 19.001], [-3.225, 4.496, 20.898], [-11.49, 4.48, 21.082], [-7.383, 4.481, 21.083], [-3.225, 1.76, 20.894], [-11.494, 1.785, 21.08], [-7.38, 1.785, 21.081], [-5.312, 0.432, 21.028], [-1.138, 0.432, 21.026], [-9.437, 0.441, 21.11], [-5.31, 3.137, 21.023], [-1.14, 3.137, 21.021], [-9.437, 3.134, 21.119]]}}], "notes_on_the_results": {"notes": ["the search could add or remove atoms at the chemical potentials given, as if from a reservoir, and the interface energy includes what that gained; had the two crystals been their only source, with pure elements left over, the same cells would give 1.71 J/m², or less if those elements reacted in turn"]}, "run_times": ["structure search with the learned potential PET-MAD, 6 runs (105 to 252 atoms): 513 to 1,440 s each on 16 vCPUs (AMD EPYC, Intel Xeon).", "r²SCAN relaxation in our DFT code (252 atoms): 1,485 s on 60 vCPUs (Intel Xeon).", "r²SCAN single point in our DFT code, with no result: 8,796 s on 60 vCPUs (AMD EPYC).", "r²SCAN relaxation in our DFT code, 2 runs (199 to 224 atoms): 1,474 to 3,935 s each on 16 vCPUs (AMD EPYC).", "r²SCAN single point in our DFT code, 2 runs (199 to 224 atoms): 1,086 to 1,233 s each on 60 vCPUs (Intel Xeon)."]}